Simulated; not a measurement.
{"formula": "Tl3CrNp3Se8", "space_group": "R-3m", "property": "band gap", "method": {"name": "HSE06, without phonons or spin–orbit coupling", "program": "dft", "known_error": "In our tests HSE06 left no gap in two magnets that are measured to have one of about 1 eV or more."}, "notes": ["The calculation keeps the crystal's symmetry, so it could miss a gap that needs orbitals or charges to order, or atoms to pair.", "The remaining notes are on the crystal's structure and ground state.", "A partly filled 5f shell has several states in r²SCAN, and a calculation can end in one that is up to 0.1 eV per atom above the lowest, with another gap and another ranking of the magnetic orders.", "The ground state's moments on neptunium are the spins alone, without the orbital moments that spin–orbit coupling brings. The real moments on neptunium, and their order, may be quite different, or they may vanish.", "r²SCAN puts the filled 5f levels of neptunium too high and the empty ones too low, which can close a gap.", "Without a U, r²SCAN+rVV10 can turn an insulating sulfide or selenide with moments into a metal, as r²SCAN did GaV₄S₈ in our tests, though most such metals had no gap in HSE06 either.", "r²SCAN+rVV10 can give a metal moments that are too large, or that the real one lacks, and can choose the wrong order."], "caution": "The crystal's structure or ground state is in some doubt; see the notes after the results.", "values": {"band_gap_eV": 0.0}, "structure": {"cell": {"a": 8.136, "c": 23.466}, "sites": [["Tl", "9d", 0.5, 0, 0.5], ["Cr", "3a", 0, 0, 0], ["Np", "9e", 0.5, 0, 0], ["Se", "6c", 0, 0, 0.2624], ["Se", "18h", 0.1542, 0.8458, 0.0648]], "relaxed_in": "r²SCAN+rVV10", "starting_structure": "a calculated one from the Alexandria database"}, "ground_state": {"method": "r²SCAN+rVV10", "program": "dft", "energy_above_hull_meV_per_atom": 56, "band_gap_eV": 0.0, "band_gap_with_spin_orbit_eV": 0.0, "magnetic_order": "antiferromagnetic"}, "notes_on_the_results": {"notes": ["The remaining notes are on the crystal's structure and ground state.", "The Cr ions lie on a symmetry axis and, by a rough count from the net moment, may have their d level partly filled, and no run started from a Jahn–Teller distortion that alternates from ion to ion. So r²SCAN+rVV10 could have missed a gap that needs such a distortion, or an order of the orbitals or charges."]}, "run_times": {"this_property": ["HSE06 single point with band energies, with its SCF unconverged, 3 runs (30 atoms, 4 k-points, bands at 4 k-points, spin-polarised): 3.0 to 5.9 min each on 32 vCPUs (Intel Xeon), summing to 13 min.", "PBEsol+U single point, 7 runs (30 atoms, 4 k-points, spin-polarised): 43 s to 1.9 min each on 4 vCPUs (Intel Xeon), summing to 11 min.", "PBEsol+U single point, 4 runs (30 atoms, 4 k-points, spin-polarised): 5.7 to 7.9 min each on 16 vCPUs (Intel Xeon), summing to 27 min.", "PBEsol+U search for the lowest filling of the orbitals (30 atoms, 4 k-points, spin-polarised, light settings): 6.5 min on 4 vCPUs (Intel Xeon).", "HSE06 single point with band energies, 3 runs (30 atoms, 4 k-points, bands at 4 k-points, spin-polarised): 20 to 78 min each on 32 vCPUs, summing to 2.3 h.", "Together these used 90 vCPU-hours."]}}